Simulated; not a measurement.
{"formula": "NaCa2PuBr8", "space_group": "P2/m", "property": "magnetic ground state among collinear orders", "method": {"name": "r²SCAN+rVV10", "program": "dft", "known_error": "On compounds of Ce, Yb and the actinides in our tests, it told rightly whether a magnet has a net moment or is an antiferromagnet in 29 of 41, and gave moments to 30 of 43 that have no magnetic order."}, "notes": ["The moments are spins alone, and a site's is that within a sphere whose radius is about 0.4 of its atom's shortest bond.", "The values with spin–orbit coupling rest on a further run, with no atom moved and the spins started along c. All the others leave it out. A small change in an actinide's spin doesn't show that the coupling matters little.", "A partly filled 5f shell has several states in r²SCAN, and a calculation can end in one that is up to 0.1 eV per atom above the lowest, with another gap and another ranking of the magnetic orders.", "The moments on plutonium are the spins alone, without the orbital moment, which opposes the spin and is usually as large or larger. The real moments on plutonium, and their order, may be quite different, or they may vanish. With five 5f electrons plutonium's real moment is about 1 μB at most, and with six it is zero, so a larger spin here doesn't mean a larger real moment.", "r²SCAN puts the filled 5f levels of plutonium too high and the empty ones too low, so the real gap may be much wider than r²SCAN's, as it was by 1.5 to 2 eV in our tests of three dioxides.", "With spin–orbit coupling a gap in r²SCAN+rVV10 is usually too narrow, so it needn't be nearer the real one than the gap without."], "caution": "Some of these results are doubtful; see the notes after them.", "structure": {"cell": {"a": 6.505, "b": 8.665, "c": 6.89, "beta": 90.1}, "sites": [["Na", "1a", 0, 0, 0], ["Ca", "2l", 0.5, 0.2389, 0.5], ["Pu", "1b", 0, 0.5, 0], ["Br", "2m", 0.2566, 0, 0.3418], ["Br", "2n", 0.2567, 0.5, 0.3455], ["Br", "4o", 0.2451, 0.2554, 0.8439]], "relaxed_in": "r²SCAN+rVV10", "starting_structure": "a calculated one from the Alexandria database"}, "values": {"magnetic_order": "ferromagnetic", "kind_of_order_is_decided_in_this_method": false, "net_moment_μB_per_formula_unit": 5.0, "magnetisation_T": 0.15, "site_moments_μB": {"Pu": 4.8}, "with_spin_orbit": {"sizes_of_spin_moments_μB": {"Pu": 4.63}, "net_spin_moment_μB_per_formula_unit": 4.85}, "without_it_on_the_same_k_points": {"sizes_of_spin_moments_μB": {"Pu": 4.8}, "net_spin_moment_μB_per_formula_unit": 5.0}, "list_of_orders": [{"order": "parallel spins", "energy_meV_per_magnetic_atom": 0}, {"order": "spins opposed in none of the Pu–Pu pairs at 6.51 Å, all at 6.89 Å and none at 8.67 Å", "energy_meV_per_magnetic_atom": 0.0}, {"order": "spins opposed in none of the Pu–Pu pairs at 6.51 Å, none at 6.89 Å and all at 8.67 Å", "energy_meV_per_magnetic_atom": 0.0}, {"order": "spins opposed in all of the Pu–Pu pairs at 6.51 Å, all at 6.89 Å and all at 8.67 Å", "energy_meV_per_magnetic_atom": 0.1}]}, "ground_state": {"method": "r²SCAN+rVV10", "program": "dft", "energy_above_hull_meV_per_atom": 32}, "notes_on_the_results": {"notes": ["By their coarse meshes of k-points, the list's energies can be several meV off.", "The lowest orders that were compared lie within 1 meV per magnetic atom of each other, so in this method the crystal would order only below about 10 K, if at all, unless other pairs of spins couple more strongly.", "The magnetic order is undecided, since the lowest states are too close to rank with confidence. One of them has opposed spins and no net moment, and the values are for another.", "No state is clearly lower than this one, of those found from eight collinear starts. The list's distances and energies, per Pu, are from rougher runs with fewer k-points, on the structure relaxed from parallel spins. With the full k-points, and relaxed only where that promised a gain, the best other state lies 0.1 meV per Pu lower. That is so slight that parallel spins are shown by convention. The list leaves out further states, from +0.1 up."]}}